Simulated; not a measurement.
{"formula": "Ca2Rh2Sn3", "space_group": "C2/m", "property": "plasma frequency and Fermi velocity", "method": {"name": "r²SCAN", "program": "The DFT code and BoltzTraP2 26.3.1", "known_error": "In our tests on 28 metals, its plasma frequencies missed the measured ones by 13% in the median and were mostly too high, most of all in the magnets Fe and FeSn, at 1.7 and 2.6 times the measured."}, "notes": ["BoltzTraP2 interpolated the bands from 1009 irreducible k-points. The sums over the Fermi surface are at 300 K, without spin–orbit coupling. The plasma frequency is Drude's, unscreened. All electrons are taken to have one mean free path λ, which isn't calculated. Correlations that make electrons heavier are left out."], "structure": {"cell": {"a": 10.709, "b": 4.316, "c": 7.527, "beta": 115.56}, "sites": [["Ca", "4i", 0.3516, 0, 0.2146], ["Rh", "4i", 0.3745, 0, 0.7874], ["Sn", "2a", 0, 0, 0], ["Sn", "4i", 0.134, 0, 0.4533]], "relaxed_in": "r²SCAN", "starting_structure": "a calculated one from the Alexandria database"}, "values": {"plasma_frequency_eV": 3.82, "rms_fermi_velocity_1e5_m_per_s": 5.35, "resistivity_times_mean_free_path_1e-16_ohm_m2": 20.0, "lowest_plasma_frequency_eV": 3.36, "highest_plasma_frequency_eV": 4.28, "resistivity_times_mean_free_path_along_best_axis_1e-16_ohm_m2": 16.6, "resistivity_times_mean_free_path_along_worst_axis_1e-16_ohm_m2": 28.8}, "ground_state": {"method": "r²SCAN", "program": "dft", "energy_above_hull_meV_per_atom": 44, "magnetic_order": "none"}, "notes_on_the_results": {"notes": ["The plasma frequency is 4.28 eV along b, 3.77 at 5° from [101] and 3.36 at 17° from [10−1], with a root mean square of 3.82. On their own k-mesh, these sums have 0.44 states per eV and atom at the Fermi level.", "The resistivity times λ is 16.6 × 10⁻¹⁶ Ω m² along b, 18.2 at 20° from the normal to the bc plane and 28.8 at 20° from c, with a harmonic mean of 20.0."]}, "run_times": {"this_property": ["r²SCAN single point with band energies, 5 runs (7 atoms, 288 k-points): from 10 s (bands at 137 k-points) to 18 s (bands at 1,009 k-points) on 16 vCPUs (AMD EPYC), summing to 67 s.", "BoltzTraP2, band interpolation and Boltzmann transport, 3 runs (7 atoms, 4 bands): from 5 s (352 irreducible k-points) to 8 s (1,009 irreducible k-points) on 4 vCPUs (AMD EPYC), summing to 19 s.", "Together these used 19 vCPU-minutes."]}}